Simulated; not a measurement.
{"formula": "Ti2VGe", "space_group": "P4/mmm", "property": "magnetic ground state among collinear orders", "method": {"name": "r²SCAN", "program": "dft", "known_error": "On metals of V to Ni other than oxides and halides in our tests, it told rightly whether a magnet has a net moment or is an antiferromagnet in 82 of 96, made strong magnets' net moments 14% too large on average, and gave moments to 13 of 22 that have no magnetic order. Its competing phases and elements may have used any of our builds. Put on one zero, their energies agreed within 0.13 meV per atom in nine of ten, but about one magnetic run in fifty ended in another state."}, "notes": ["The moments are spins alone, and a site's is that within a sphere whose radius is about 0.4 of its atom's shortest bond.", "Plain r²SCAN's moments in the antiferromagnetic metals that we tested were about right where the measured ones are large, but 1 to 2 μB too high where those are about 2 μB or less. Plain r²SCAN also gives moments, small or large, to many metals that have no magnetic order."], "caution": "Some of these results are doubtful; see the notes after them.", "structure": {"cell": {"a": 3.32, "c": 5.625}, "sites": [["Ti", "2g", 0, 0, 0.2494], ["V", "1c", 0.5, 0.5, 0], ["Ge", "1d", 0.5, 0.5, 0.5]], "relaxed_in": "r²SCAN", "starting_structure": "a calculated one from the Alexandria database"}, "values": {"magnetic_order": "antiferromagnetic", "kind_of_order_is_decided_in_this_method": true, "net_moment_μB_per_formula_unit": 0.0, "site_moments_μB": {"Ti": [0.35, -0.35], "V": [1.48, -1.48]}, "list_of_orders": [{"order": "spins opposed in all of the V–V pairs at 3.28 Å and all at 5.72 Å", "energy_meV_per_magnetic_atom": -6.4}, {"order": "parallel spins", "energy_meV_per_magnetic_atom": 0}, {"order": "the ground state's order (spins opposed in none of the V–V pairs at 3.28 Å and all at 5.72 Å)", "energy_meV_per_magnetic_atom": 4.0}, {"order": "spins opposed in half of the V–V pairs at 3.28 Å and all at 5.72 Å (1.1 μB on V)", "energy_meV_per_magnetic_atom": 4.2}]}, "ground_state": {"method": "r²SCAN", "program": "dft", "energy_above_hull_meV_per_atom": 117}, "notes_on_the_results": {"notes": ["By their coarse meshes of k-points, the list's energies can be several meV off.", "Spins are parallel out to 4.69 Å, and opposed in all of the V–V pairs at 5.62 Å and in all at 6.53 Å. The spins form alternating (001) layers, 5.6 Å apart.", "This is the lowest state found from eight collinear starts. The list's distances and energies, per V, are from rougher runs with fewer k-points, on the structure relaxed from parallel spins. With the two compared states relaxed and with the full k-points, this state lies 14.9 meV per V below parallel spins. The order that is lowest in the list ends 1.8 meV per V above this one. The list leaves out further states, from +8.4 up.", "This order ends lower than in the list, after a relaxation that strains the crystal by up to 1.6%."]}}